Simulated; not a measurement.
{"material": "YPb₃ on Si(001)", "family": "metallic compounds on silicon and germanium", "design": {"semiconductor": "Si", "face": "(001)", "contact": "YPb3"}, "name": "YPb₃ on Si(001)", "semiconductor": "Si", "semiconductor_face": "(001)", "contact": "YPb3", "contact_structure": "relaxed from COD 1522335", "contact_space_group": "Pm-3m", "spin": "none, so any magnetic order is left out", "terminating_element": null, "segregated_element": null, "method": "Periodic cells of alternating semiconductor and contact, each with two interfaces and its own orientation of the contact, which takes the strain. The learned potential PET-MAD chose each cell's endings and arrangement. Our DFT code then relaxed all but the semiconductor's middle in r²SCAN (PAW, 480 eV). A barrier joins r²SCAN's Fermi level to the bulk's HSE06 band edges through the electrostatic potential in that middle, with spin–orbit coupling in the valence edge. It and the interface energy are means of the cell's two interfaces. The interface energy is against the bulk semiconductor and the strained contact, whose strain energy is the learned potential's, at the chemical potentials given, which are in the middle of any range that is left free, and against the pure element for any added atoms. That with no reservoir has each cell at the potentials that favour it least, of those that the two crystals allow. A relaxation has settled once its forces are under 0.12 eV/Å and the next step promises under 0.03 eV, or once they are under 0.35 eV/Å and two steps have gained under 0.03 eV.", "check_against_measurements": {"summary": "This method failed its comparison with measurements on such contacts. Against published barriers of 12 compound contacts on Si and Ge, half of them sputtered nitrides and most with one reading, it was 0.30 eV off (root mean square). The difference between two contacts was 0.36 eV off, which is worse than the 0.26 eV of predicting none, and had the right sign in only 7 of 18 pairs that differ by 0.2 eV or more. Three of the nitrides, including the worst miss, had an amorphous layer at the interface, which the calculation lacks, but it fails without them too. SiGe and interface energies are unchecked. So these values are this method's, and aren't known to be a real contact's.", "properties": {}}, "notes": ["with one cell, the barrier is that of the arrangement found, and another search could give a different one", "every interface is clean and at 0 K; the search lets the outer 3 to 4 Å of each crystal mix, which for a reactive metal can take up most or all of the contact, as that may be only 11 Å thick", "the search is short and can miss the lowest arrangement, and the barriers have no image lowering or band bending", "the k-mesh is shifted to leave out the zone's centre, so states at a band's very edge aren't sampled; a negative barrier means that the Fermi level lies in the band, and its size is rough", "VASP supplied the band edges' small steps from the k-mesh to the true extrema, and the spin–orbit shift"], "electron_barrier_eV": 0.25, "hole_barrier_eV": 0.87, "hse06_band_gap_eV": 1.12, "interface_energy_J_per_m2": 0.55, "interface_energy_with_no_reservoir_J_per_m2": 0.87, "values_are": "means over the cells", "cells_without_a_result": 0, "barrier_standard_error_eV": 0.14, "barrier_standard_error_is": "from the 0.14 eV by which such a contact's cells usually scatter", "chemical_potentials_against_the_elements_eV": {"Si": 0.0, "Y": -0.75, "Pb": -0.25}, "cells": [{"contact_face": "(100)", "contact_strains_percent": [0.1, 0.1], "area_angstrom2": 118.4, "formula": "Pb50Si136Y23", "electron_barrier_eV": 0.25, "hole_barrier_eV": 0.87, "interface_energy_J_per_m2": 0.55, "k_mesh": [4, 4, 1], "largest_force_eV_per_angstrom": 0.058, "relaxation_settled": true, "thickest_mixed_layer_angstrom": 0.5, "contact_atoms": 73, "contact_atoms_over_3.6_angstrom_from_the_semiconductors": 50, "structure_from_the_learned_potential": {"lattice_angstrom": [[7.693, 7.693, 0.0], [-7.693, 7.693, 0.0], [0.05, -1.344, 41.086]], "species": ["Pb", "Pb", "Pb", "Pb", "Pb", "Pb", "Pb", "Pb", "Pb", "Pb", "Y", "Y", "Pb", "Pb", "Y", "Y", "Pb", "Pb", "Y", "Pb", "Y", "Si", "Si", "Si", "Si", "Si", "Si", "Si", "Si", "Y", "Si", "Si", "Si", "Si", "Si", "Si", "Si", "Si", "Si", "Si", "Si", "Si", "Si", "Si", "Si", "Si", "Si", "Si", "Si", "Si", "Si", "Si", "Si", "Si", "Si", "Si", "Si", "Si", "Si", "Si", "Si", "Si", "Si", "Si", "Si", "Si", "Si", "Si", "Si", "Si", "Si", "Si", "Si", "Si", "Si", "Si", "Si", "Si", "Si", "Si", "Si", "Si", "Si", "Si", "Si", "Si", "Si", "Si", "Si", "Si", "Si", "Si", "Si", "Si", "Si", "Si", "Si", "Si", "Si", "Si", "Si", "Si", "Si", "Si", "Si", "Si", "Si", "Si", "Si", "Si", "Si", "Si", "Si", "Si", "Si", "Si", "Si", "Si", "Si", "Si", "Si", "Si", "Si", "Si", "Si", "Si", "Si", "Si", "Si", "Si", "Si", "Si", "Si", "Si", "Si", "Si", "Si", "Si", "Si", "Si", "Si", "Si", "Si", "Si", "Si", "Si", "Si", "Si", "Si", "Si", "Y", "Si", "Si", "Si", "Si", "Si", "Si", "Si", "Si", "Y", "Pb", "Pb", "Y", "Y", "Y", "Pb", "Pb", "Pb", "Y", "Pb", "Pb", "Pb", "Pb", "Pb", "Pb", "Pb", "Pb", "Pb", "Pb", "Y", "Y", "Y", "Y", "Y", "Pb", "Pb", "Pb", "Pb", "Pb", "Pb", "Pb", "Pb", "Pb", "Pb", "Pb", "Pb", "Pb", "Pb", "Pb", "Y", "Y", "Y", "Y", "Y", "Pb", "Pb", "Pb", "Pb", "Pb"], "cartesian_positions_angstrom": [[-0.21, 0.406, -15.505], [-1.818, 3.505, -15.332], [-3.31, 6.466, -15.188], [-4.813, 9.605, -15.106], [1.398, 12.685, -15.134], [2.93, 9.64, -14.977], [4.308, 6.564, -14.977], [1.459, 5.069, -14.902], [-0.033, 8.131, -14.794], [-1.885, 11.149, -14.482], [0.272, 2.475, -13.159], [-0.781, 13.892, -13.058], [-5.578, 7.368, -12.761], [5.122, 8.87, -12.582], [-2.497, 8.251, -12.662], [-3.816, 4.32, -12.58], [-0.716, 5.544, -12.527], [0.724, 10.617, -12.447], [2.22, 7.724, -11.977], [3.025, 3.455, -11.875], [-1.8, 11.396, -10.713], [3.852, 5.864, -10.445], [-0.064, 1.059, -10.419], [3.816, 10.046, -10.359], [-3.787, 6.381, -10.304], [-0.05, 13.983, -10.211], [-3.756, 8.958, -10.091], [-0.032, 9.061, -10.067], [-0.013, 6.673, -10.069], [0.045, 3.81, -9.871], [5.694, 9.522, -8.986], [-5.748, 5.901, -8.958], [-5.773, 9.415, -8.921], [2.03, 5.873, -8.912], [1.975, 9.57, -8.916], [-1.968, 5.923, -8.847], [5.698, 5.884, -8.852], [-1.931, 9.48, -8.648], [1.928, 11.583, -7.643], [-1.905, 3.835, -7.582], [1.931, 3.807, -7.584], [-1.909, 11.576, -7.507], [1.981, 7.719, -7.45], [5.706, 7.742, -7.437], [-5.796, 7.654, -7.403], [-1.912, 7.634, -7.267], [-0.038, -0.0, -6.105], [0.011, 3.841, -6.17], [3.832, 11.543, -6.2], [-3.888, 7.689, -6.053], [-3.855, 11.537, -6.167], [3.839, 7.696, -6.065], [0.069, 7.691, -6.073], [0.045, 11.552, -6.166], [0.0, 1.923, -4.76], [0.0, 5.77, -4.76], [-3.846, 5.77, -4.76], [-3.846, 9.616, -4.76], [3.846, 5.77, -4.76], [3.846, 9.616, -4.76], [0.0, 9.616, -4.76], [0.0, 13.462, -4.76], [-5.77, 5.77, -3.4], [1.923, 1.923, -3.4], [-1.923, 1.923, -3.4], [-1.923, 5.77, -3.4], [-1.923, 9.616, -3.4], [5.77, 5.77, -3.4], [1.923, 5.77, -3.4], [1.923, 9.616, -3.4], [-5.77, 7.693, -2.04], [1.923, 3.846, -2.04], [-1.923, 3.846, -2.04], [-1.923, 7.693, -2.04], [-1.923, 11.539, -2.04], [5.77, 7.693, -2.04], [1.923, 7.693, -2.04], [1.923, 11.539, -2.04], [3.846, 11.539, -0.68], [-3.846, 7.693, -0.68], [0.0, 0.0, -0.68], [0.0, 3.846, -0.68], [0.0, 7.693, -0.68], [0.0, 11.539, -0.68], [3.846, 3.846, -0.68], [3.846, 7.693, -0.68], [-3.846, 5.77, 0.68], [-3.846, 9.616, 0.68], [0.0, 1.923, 0.68], [0.0, 5.77, 0.68], [0.0, 9.616, 0.68], [0.0, 13.462, 0.68], [3.846, 5.77, 0.68], [3.846, 9.616, 0.68], [-1.923, 1.923, 2.04], [-1.923, 5.77, 2.04], [1.923, 13.462, 2.04], [-5.77, 9.616, 2.04], [1.923, 5.77, 2.04], [1.923, 9.616, 2.04], [-1.923, 9.616, 2.04], [5.77, 5.77, 2.04], [-1.923, 3.846, 3.4], [-1.923, 7.693, 3.4], [-5.77, 7.693, 3.4], [1.923, 3.846, 3.4], [1.923, 7.693, 3.4], [1.923, 11.539, 3.4], [-1.923, 11.539, 3.4], [5.77, 7.693, 3.4], [0.0, 0.0, 4.76], [0.0, 3.846, 4.76], [-3.846, 3.846, 4.76], [-3.846, 7.693, 4.76], [3.846, 3.846, 4.76], [3.846, 7.693, 4.76], [0.0, 7.693, 4.76], [0.0, 11.539, 4.76], [-0.006, 1.935, 6.131], [0.028, 5.763, 6.132], [-3.867, 5.767, 6.123], [-3.858, 9.604, 6.118], [3.809, 5.769, 6.113], [3.818, 9.629, 6.128], [0.034, 9.608, 6.127], [0.025, 13.462, 6.11], [5.762, 5.787, 7.377], [-1.923, 5.746, 7.422], [-1.916, 9.572, 7.421], [-1.947, 1.986, 7.457], [-5.774, 9.61, 7.517], [1.922, 13.41, 7.545], [1.93, 9.606, 7.566], [1.929, 5.787, 7.574], [-1.928, 11.537, 8.661], [5.714, 7.713, 8.693], [-1.879, 7.638, 8.761], [-1.934, 3.9, 8.851], [-5.809, 7.667, 8.885], [1.926, 3.825, 8.935], [1.933, 11.516, 8.983], [1.97, 7.7, 8.999], [-0.131, 11.596, 10.15], [7.504, 7.709, 10.167], [-3.682, 11.592, 10.194], [-3.746, 7.595, 10.184], [-0.05, 7.649, 10.255], [3.986, 7.648, 10.274], [-0.079, 3.904, 10.297], [-3.797, 3.883, 10.332], [-5.769, 9.521, 11.197], [-2.959, 9.605, 11.373], [-0.593, 9.658, 11.414], [-0.699, 13.494, 11.44], [4.49, 9.579, 11.571], [-0.792, 1.931, 11.651], [4.464, 5.729, 11.66], [0.383, 5.78, 11.678], [-3.793, 5.845, 11.726], [-1.706, 7.416, 13.227], [-6.19, 6.377, 13.215], [1.224, 9.08, 13.582], [3.571, 11.423, 13.641], [-1.024, 11.749, 13.712], [2.363, 5.816, 13.84], [-4.08, 10.344, 13.84], [-0.853, 4.375, 13.84], [5.148, 7.856, 13.926], [0.496, 1.545, 14.425], [-1.584, 9.621, 16.044], [-0.036, 6.724, 16.143], [1.436, 11.417, 16.145], [-3.177, 5.416, 16.19], [4.546, 5.197, 16.226], [-4.696, 8.253, 16.256], [-0.191, 14.398, 16.276], [2.971, 8.322, 16.31], [-1.894, 2.267, 16.433], [1.44, 3.758, 16.502], [3.663, 10.69, 18.812], [2.194, 5.981, 18.8], [0.584, 1.412, 18.826], [-0.852, 12.047, 18.504], [-2.39, 7.569, 18.618], [-0.932, 4.544, 18.737], [5.248, 7.495, 18.702], [-3.907, 10.561, 18.643], [-5.532, 6.024, 18.715], [0.658, 9.071, 18.654], [-3.173, 5.304, 21.19], [2.88, 8.276, 21.161], [1.435, 3.736, 21.153], [-0.152, 14.428, 21.107], [-1.654, 9.788, 21.123], [-1.718, 2.178, 21.163], [4.511, 5.16, 21.11], [-4.682, 8.33, 21.143], [1.346, 11.372, 21.099], [-0.154, 6.801, 21.188], [3.598, 10.587, 23.503], [2.11, 5.985, 23.708], [0.662, 1.475, 23.438], [-0.921, 12.047, 23.478], [-2.376, 7.593, 23.811], [-0.868, 4.509, 23.619], [5.141, 7.48, 23.509], [-3.931, 10.619, 23.641], [-5.474, 6.02, 23.492], [0.562, 9.026, 23.709]]}, "structure_relaxed_in_r2scan": {"lattice_angstrom": [[7.693, 7.693, 0.0], [-7.693, 7.693, 0.0], [0.085, -1.328, 41.155]], "species": ["Pb", "Pb", "Pb", "Pb", "Pb", "Pb", "Pb", "Pb", "Pb", "Pb", "Y", "Y", "Pb", "Pb", "Y", "Y", "Pb", "Pb", "Y", "Pb", "Y", "Si", "Si", "Si", "Si", "Si", "Si", "Si", "Si", "Y", "Si", "Si", "Si", "Si", "Si", "Si", "Si", "Si", "Si", "Si", "Si", "Si", "Si", "Si", "Si", "Si", "Si", "Si", "Si", "Si", "Si", "Si", "Si", "Si", "Si", "Si", "Si", "Si", "Si", "Si", "Si", "Si", "Si", "Si", "Si", "Si", "Si", "Si", "Si", "Si", "Si", "Si", "Si", "Si", "Si", "Si", "Si", "Si", "Si", "Si", "Si", "Si", "Si", "Si", "Si", "Si", "Si", "Si", "Si", "Si", "Si", "Si", "Si", "Si", "Si", "Si", "Si", "Si", "Si", "Si", "Si", "Si", "Si", "Si", "Si", "Si", "Si", "Si", "Si", "Si", "Si", "Si", "Si", "Si", "Si", "Si", "Si", "Si", "Si", "Si", "Si", "Si", "Si", "Si", "Si", "Si", "Si", "Si", "Si", "Si", "Si", "Si", "Si", "Si", "Si", "Si", "Si", "Si", "Si", "Si", "Si", "Si", "Si", "Si", "Si", "Si", "Si", "Si", "Si", "Si", "Y", "Si", "Si", "Si", "Si", "Si", "Si", "Si", "Si", "Y", "Pb", "Pb", "Y", "Y", "Y", "Pb", "Pb", "Pb", "Y", "Pb", "Pb", "Pb", "Pb", "Pb", "Pb", "Pb", "Pb", "Pb", "Pb", "Y", "Y", "Y", "Y", "Y", "Pb", "Pb", "Pb", "Pb", "Pb", "Pb", "Pb", "Pb", "Pb", "Pb", "Pb", "Pb", "Pb", "Pb", "Pb", "Y", "Y", "Y", "Y", "Y", "Pb", "Pb", "Pb", "Pb", "Pb"], "cartesian_positions_angstrom": [[-0.214, 0.381, -15.498], [-1.853, 3.464, -15.302], [-3.349, 6.428, -15.216], [-4.83, 9.552, -15.139], [1.345, 12.649, -15.147], [2.915, 9.61, -15.004], [4.332, 6.529, -15.082], [1.448, 5.082, -14.89], [-0.147, 8.128, -14.859], [-1.918, 11.098, -14.447], [0.264, 2.466, -13.13], [-0.796, 13.809, -13.102], [-5.673, 7.373, -12.711], [5.089, 8.793, -12.537], [-2.647, 8.216, -12.702], [-3.872, 4.339, -12.567], [-0.8, 5.539, -12.489], [0.728, 10.465, -12.431], [2.181, 7.463, -12.314], [3.015, 3.556, -11.906], [-1.799, 11.359, -10.727], [3.789, 5.903, -10.398], [-0.035, 1.078, -10.399], [3.824, 10.096, -10.346], [-3.777, 6.372, -10.278], [-0.052, 14.006, -10.247], [-3.75, 8.91, -10.11], [0.049, 9.048, -10.062], [0.026, 6.682, -10.045], [0.076, 3.825, -9.85], [5.694, 9.551, -8.985], [-5.76, 5.887, -8.962], [-5.743, 9.429, -8.926], [2.028, 5.86, -8.855], [2.013, 9.587, -8.884], [-1.954, 5.904, -8.835], [5.693, 5.878, -8.87], [-1.918, 9.477, -8.669], [1.924, 11.59, -7.615], [-1.907, 3.833, -7.553], [1.94, 3.791, -7.54], [-1.91, 11.577, -7.508], [1.991, 7.726, -7.436], [5.716, 7.746, -7.461], [-5.797, 7.656, -7.421], [-1.9, 7.634, -7.282], [-0.033, -0.001, -6.114], [0.012, 3.838, -6.15], [3.829, 11.547, -6.186], [-3.886, 7.691, -6.067], [-3.838, 11.538, -6.155], [3.858, 7.695, -6.066], [0.074, 7.694, -6.072], [0.035, 11.556, -6.162], [0.0, 1.923, -4.76], [0.0, 5.77, -4.76], [-3.846, 5.77, -4.76], [-3.846, 9.616, -4.76], [3.846, 5.77, -4.76], [3.846, 9.616, -4.76], [0.0, 9.616, -4.76], [0.0, 13.462, -4.76], [-5.77, 5.77, -3.4], [1.923, 1.923, -3.4], [-1.923, 1.923, -3.4], [-1.923, 5.77, -3.4], [-1.923, 9.616, -3.4], [5.77, 5.77, -3.4], [1.923, 5.77, -3.4], [1.923, 9.616, -3.4], [-5.77, 7.693, -2.04], [1.923, 3.846, -2.04], [-1.923, 3.846, -2.04], [-1.923, 7.693, -2.04], [-1.923, 11.539, -2.04], [5.77, 7.693, -2.04], [1.923, 7.693, -2.04], [1.923, 11.539, -2.04], [3.846, 11.539, -0.68], [-3.846, 7.693, -0.68], [0.0, 0.0, -0.68], [0.0, 3.846, -0.68], [0.0, 7.693, -0.68], [0.0, 11.539, -0.68], [3.846, 3.846, -0.68], [3.846, 7.693, -0.68], [-3.846, 5.77, 0.68], [-3.846, 9.616, 0.68], [0.0, 1.923, 0.68], [0.0, 5.77, 0.68], [0.0, 9.616, 0.68], [0.0, 13.462, 0.68], [3.846, 5.77, 0.68], [3.846, 9.616, 0.68], [-1.923, 1.923, 2.04], [-1.923, 5.77, 2.04], [1.923, 13.462, 2.04], [-5.77, 9.616, 2.04], [1.923, 5.77, 2.04], [1.923, 9.616, 2.04], [-1.923, 9.616, 2.04], [5.77, 5.77, 2.04], [-1.923, 3.846, 3.4], [-1.923, 7.693, 3.4], [-5.77, 7.693, 3.4], [1.923, 3.846, 3.4], [1.923, 7.693, 3.4], [1.923, 11.539, 3.4], [-1.923, 11.539, 3.4], [5.77, 7.693, 3.4], [0.0, 0.0, 4.76], [0.0, 3.846, 4.76], [-3.846, 3.846, 4.76], [-3.846, 7.693, 4.76], [3.846, 3.846, 4.76], [3.846, 7.693, 4.76], [0.0, 7.693, 4.76], [0.0, 11.539, 4.76], [-0.017, 1.937, 6.121], [0.029, 5.763, 6.128], [-3.867, 5.766, 6.122], [-3.859, 9.604, 6.113], [3.81, 5.77, 6.116], [3.818, 9.63, 6.132], [0.037, 9.612, 6.124], [0.019, 13.463, 6.109], [5.763, 5.791, 7.391], [-1.922, 5.742, 7.422], [-1.912, 9.574, 7.413], [-1.948, 1.987, 7.464], [-5.787, 9.612, 7.488], [1.915, 13.409, 7.533], [1.926, 9.62, 7.566], [1.924, 5.8, 7.567], [-1.92, 11.528, 8.667], [5.706, 7.722, 8.707], [-1.886, 7.642, 8.753], [-1.938, 3.9, 8.86], [-5.84, 7.669, 8.846], [1.92, 3.829, 8.898], [1.929, 11.531, 8.992], [1.948, 7.717, 8.987], [-0.136, 11.583, 10.175], [7.49, 7.679, 10.189], [-3.701, 11.592, 10.157], [-3.77, 7.613, 10.133], [-0.064, 7.611, 10.258], [3.955, 7.678, 10.263], [-0.068, 3.894, 10.286], [-3.794, 3.912, 10.336], [-5.78, 9.496, 11.167], [-2.976, 9.595, 11.321], [-0.612, 9.624, 11.42], [-0.802, 13.477, 11.439], [4.49, 9.605, 11.575], [-0.798, 1.919, 11.64], [4.39, 5.734, 11.621], [0.487, 5.745, 11.647], [-3.69, 5.912, 11.688], [-1.617, 7.462, 13.245], [-6.147, 6.469, 13.115], [1.405, 9.04, 13.443], [3.495, 11.513, 13.575], [-0.798, 11.757, 13.734], [2.357, 5.843, 13.86], [-4.015, 10.415, 13.793], [-0.901, 4.393, 13.777], [5.19, 7.801, 13.909], [0.521, 1.585, 14.399], [-1.569, 9.633, 16.055], [-0.085, 6.724, 16.153], [1.478, 11.378, 16.184], [-3.218, 5.348, 16.242], [4.604, 5.19, 16.231], [-4.643, 8.247, 16.214], [-0.137, 14.425, 16.289], [2.986, 8.326, 16.274], [-1.88, 2.238, 16.4], [1.463, 3.78, 16.462], [3.678, 10.626, 18.813], [2.205, 6.04, 18.737], [0.626, 1.419, 18.796], [-0.887, 11.996, 18.524], [-2.41, 7.551, 18.64], [-0.927, 4.532, 18.759], [5.273, 7.486, 18.747], [-3.934, 10.559, 18.688], [-5.554, 5.989, 18.715], [0.666, 9.064, 18.681], [-3.188, 5.255, 21.186], [2.885, 8.285, 21.206], [1.461, 3.736, 21.194], [-0.146, 14.449, 21.124], [-1.66, 9.762, 21.177], [-1.66, 2.147, 21.197], [4.481, 5.144, 21.134], [-4.711, 8.327, 21.183], [1.351, 11.353, 21.109], [-0.121, 6.778, 21.18], [3.607, 10.592, 23.59], [2.075, 6.026, 23.778], [0.722, 1.524, 23.592], [-0.884, 12.089, 23.496], [-2.363, 7.494, 23.789], [-0.863, 4.47, 23.65], [5.172, 7.513, 23.525], [-3.887, 10.625, 23.721], [-5.485, 6.008, 23.526], [0.55, 9.048, 23.712]]}}], "notes_on_the_results": {"notes": ["the search could add or remove atoms at the chemical potentials given, as if from a reservoir, and the interface energy includes what that gained; had the two crystals been their only source, with pure elements left over, the same cells would give 0.87 J/m², or less if those elements reacted in turn"]}, "run_times": ["structure search with the learned potential PET-MAD (209 atoms): 859 s on 16 vCPUs (AMD EPYC).", "r²SCAN relaxation in our DFT code (209 atoms): 401 s on 16 vCPUs (AMD EPYC).", "r²SCAN single point in our DFT code (209 atoms): 424 s on 60 vCPUs (AMD EPYC)."]}